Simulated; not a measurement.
{"material": "amorphous SiO₂/largely crystalline HfO₂ with an oxide layer of Bi, at 3.6×10¹⁴ cations/cm²", "family": "thinner and thicker dipole layers between amorphous silica and largely crystalline hafnia", "design": {"dopant": "Bi", "codopant": null, "share": 50, "cations": 4}, "added_cations_1e14_per_cm2": {"Bi": 3.63}, "method": "Learned potentials made this structure. NEP89 quenched the two films, and PET-MAD relaxed them, and then, with every mass set to 25 u, melted the middle of the stack at 5000 K, held it at 3200 K for 4.5 ps, cooled it to 1400 K in 9 ps and then to 100 K, and relaxed it. r²SCAN at 500 eV (PAW, Γ point, dipole correction) then relaxed it for up to 12 steps, towards 0.12 eV/Å. Atoms tagged 0 stayed where the potentials put them, and those tagged 2 moved as one body. The undoped stacks' and crystalline oxides' values were calculated beforehand in the DFT code, with the same PAW files. A threshold shift is the vacuum step of a blank, which is the same stack with a layer of HfO₂, less this stack's. The blank's layer has as many cations as this one. What HSE06 adds to the blank is taken from a blank with eight. No cell was tested for whether bonds still join the silica to the hafnia.", "check_against_measurements": "At this dose the method failed its check. With La, Al and Y, mean shifts from the blank were 0.165 V off, where predicting no shift gives 0.166, though the three came out in the measured order. From the stack with no layer, which wasn't the check's zero, they were 0.05 V off. The measured values were interpolated or scaled from other doses, and the other elements and quantities are unchecked at this one. No measured shift was compared for Bi.", "limits": "There is no silicon channel, gate metal or fixed charge, and the layer was put at the interface by hand. The potentials have no explicit long-range electrostatics. PET-MAD's energies favour large dipoles more than r²SCAN's do, so it probably exaggerates differences between layers. The slab's free faces can set its gap. The melt's height is fixed by an assumed volume for each oxide, which the added thickness mostly repeats.", "note": "This is one small glass. Its step scatters from glass to glass by 0.6 to 1.2 V, depending on the layer, so only the mean of many is a prediction. A state's shares are as the DFT code divides it among the atoms, and another division would give other shares.", "zero_of_the_shifts": "The blank only adds HfO₂ to HfO₂, which should shift nothing, yet its vacuum step lies 0.21 ± 0.05 V from that of the stack with no layer, for an unknown cause. So the zero of these shifts is unsure by about that much, and those from the blank were mostly more negative than the measured ones.", "threshold_shift_of_all_cells_V": {"mean": -0.483, "standard_error": 0.069, "cells": 128, "mean_from_the_stack_with_no_layer": -0.269}, "r2SCAN": {"vacuum_step_hafnia_less_silica_eV": -0.938, "slab_gap_eV": 4.012, "highest_filled_state_shares": {"O": 0.94, "Si": 0.0, "Hf": 0.06, "Bi": 0.0}, "lowest_empty_state_shares": {"O": 0.47, "Si": 0.02, "Hf": 0.07, "Bi": 0.45}, "threshold_shift_V": -0.464, "largest_force_left_eV_per_angstrom": 0.093, "dopants": {"Bi": {"effective_coordination_number": 3.35, "oxygen_bond_angstrom": 2.151, "share_of_its_oxygens_on_Si": 0.23, "share_of_its_oxygens_on_Hf": 0.85}}, "Si_O_Si_bridges": 44, "oxygens_on_one_Si": 8, "O_O_bonds": 0}, "structure_from_the_learned_potentials": {"cell_angstrom": [10.5, 10.5, 28.0], "elements": "O O O Si O Si Si Si Si O O O Si O O Si O O Si O Si O O Si O Si O Si O Si O O O O O Si O O Si O Si O O O O O O Si O O O O O O O Si O Si Si Si Si O Si O O O O O Si O O O O Hf O Hf Hf O O O O O O O O O Hf Hf O O O Hf O Hf O O O O Hf O Hf O O O Hf O Hf Hf O O O O Hf Hf Hf O Hf Hf O Hf O O O Hf Hf Hf O O O Hf O Hf O O O O O O O O Hf O O O Bi O O O O Bi O Bi O Bi", "tags": "1010011110010111110000110000100011111101010100100001000111101011010101002212212212222111212111222221221121112122122111121111221212211121211112221111111111", "positions_angstrom": [[2.579, 5.212, 10.357], [8.64, 5.703, 7.503], [2.155, 9.769, 9.101], [5.654, 4.928, 6.694], [6.681, 10.021, 8.803], [5.934, 0.943, 9.092], [10.468, 5.162, 13.312], [2.3, 6.361, 11.508], [1.484, 4.72, 9.227], [6.353, 4.644, 8.14], [8.553, 8.902, 7.385], [0.622, 4.063, 14.323], [1.719, 0.686, 8.484], [7.667, 1.06, 11.864], [7.774, 6.487, 11.879], [8.927, 0.237, 11.263], [4.813, 0.301, 10.138], [1.475, 9.884, 17.016], [2.967, 1.622, 5.915], [2.766, 3.223, 5.604], [8.082, 9.222, 8.882], [2.188, 3.916, 7.973], [7.996, 7.874, 9.747], [0.76, 2.411, 10.895], [8.873, 7.211, 5.356], [7.969, 4.474, 8.35], [9.904, 9.843, 5.344], [2.728, 4.519, 6.558], [9.407, 4.441, 12.323], [0.227, 0.651, 5.885], [0.451, 7.987, 6.726], [4.494, 1.259, 5.422], [6.988, 3.84, 11.947], [9.0, 10.313, 9.685], [8.318, 4.697, 9.896], [2.762, 8.309, 9.332], [1.628, 1.584, 9.79], [6.261, 8.72, 11.515], [8.563, 2.838, 5.962], [1.702, 2.77, 12.125], [8.208, 5.837, 5.932], [6.479, 2.18, 9.987], [2.876, 1.287, 7.509], [5.302, 2.036, 12.536], [8.455, 3.114, 7.576], [5.592, 3.574, 5.828], [9.702, 6.248, 14.215], [9.53, 8.482, 6.172], [0.432, 0.506, 7.501], [6.58, 5.996, 5.885], [1.726, 0.815, 5.223], [1.934, 7.669, 10.575], [4.114, 5.325, 6.819], [0.811, 6.047, 8.512], [7.326, 1.817, 5.547], [7.734, 8.028, 11.344], [3.839, 9.481, 12.047], [0.148, 3.206, 15.591], [4.892, 9.289, 10.843], [1.43, 6.865, 7.26], [6.601, 2.283, 11.633], [1.761, 5.754, 6.109], [8.114, 4.906, 11.485], [0.404, 3.747, 9.979], [8.563, 4.352, 5.277], [3.385, 6.836, 12.618], [5.712, 1.647, 7.661], [4.338, 8.271, 9.734], [5.797, 2.002, 6.09], [8.753, 9.195, 11.955], [2.737, 7.598, 7.89], [9.898, 2.016, 5.581], [8.207, 3.042, 20.964], [9.681, 10.041, 22.348], [7.11, 10.4, 17.025], [9.683, 3.042, 22.348], [1.844, 8.291, 21.245], [4.043, 2.633, 17.617], [0.477, 4.79, 22.716], [2.957, 6.541, 20.96], [9.649, 8.57, 18.662], [5.678, 6.543, 20.767], [8.536, 1.293, 22.777], [3.285, 4.792, 22.775], [8.205, 6.545, 20.964], [8.999, 9.128, 15.342], [5.697, 3.061, 18.655], [3.024, 8.572, 13.753], [0.476, 8.292, 22.719], [1.233, 3.394, 16.841], [5.677, 10.042, 20.767], [2.912, 8.313, 17.465], [3.93, 7.857, 15.373], [0.024, 6.816, 18.581], [0.43, 3.041, 20.76], [5.725, 1.291, 22.724], [2.959, 3.042, 20.96], [8.536, 8.294, 22.777], [4.431, 3.04, 22.35], [4.465, 4.688, 18.996], [7.094, 1.293, 21.252], [3.284, 1.292, 22.774], [6.826, 8.197, 19.092], [7.041, 3.089, 17.131], [7.096, 4.792, 21.25], [6.269, 6.047, 16.827], [3.055, 4.465, 17.54], [0.286, 10.176, 18.641], [0.428, 10.04, 20.761], [4.17, 10.114, 17.206], [0.428, 6.542, 20.762], [8.537, 4.794, 22.776], [5.381, 6.537, 18.69], [7.092, 8.293, 21.254], [1.846, 4.79, 21.245], [1.511, 1.382, 19.135], [10.26, 7.666, 15.443], [5.827, 9.866, 18.577], [6.932, 4.868, 19.101], [4.428, 10.041, 22.351], [1.656, 8.301, 19.128], [4.389, 8.342, 18.853], [1.651, 4.671, 19.068], [8.055, 4.999, 17.367], [1.845, 1.292, 21.244], [9.681, 6.542, 22.348], [1.158, 7.11, 16.906], [5.725, 4.791, 22.721], [10.286, 1.655, 15.488], [4.428, 6.54, 22.351], [5.68, 3.041, 20.766], [8.361, 1.653, 16.445], [10.139, 1.309, 11.408], [9.592, 4.766, 18.72], [3.283, 8.292, 22.773], [3.64, 4.594, 15.596], [0.476, 1.292, 22.716], [6.476, 1.249, 19.175], [9.154, 6.603, 16.965], [7.586, 1.119, 14.737], [0.283, 3.073, 18.724], [2.956, 10.042, 20.961], [8.205, 10.043, 20.964], [5.724, 8.292, 22.726], [7.06, 9.676, 15.022], [9.593, 1.37, 18.176], [1.018, 5.884, 12.347], [1.201, 8.353, 14.224], [3.636, 6.42, 17.537], [4.991, 5.95, 14.997], [3.205, 0.129, 14.295], [3.352, 1.268, 12.346], [9.199, 3.722, 16.184], [2.822, 0.992, 16.315]]}, "structure_after_r2SCAN": {"cell_angstrom": [10.5, 10.5, 28.0], "elements": "O O O Si O Si Si Si Si O O O Si O O Si O O Si O Si O O Si O Si O Si O Si O O O O O Si O O Si O Si O O O O O O Si O O O O O O O Si O Si Si Si Si O Si O O O O O Si O O O O Hf O Hf Hf O O O O O O O O O Hf Hf O O O Hf O Hf O O O O Hf O Hf O O O Hf O Hf Hf O O O O Hf Hf Hf O Hf Hf O Hf O O O Hf Hf Hf O O O Hf O Hf O O O O O O O O Hf O O O Bi O O O O Bi O Bi O Bi", "tags": "1010011110010111110000110000100011111101010100100001000111101011010101002212212212222111212111222221221121112122122111121111221212211121211112221111111111", "positions_angstrom": [[2.583, 5.23, 10.353], [8.64, 5.703, 7.503], [2.199, 9.787, 9.091], [5.654, 4.928, 6.694], [6.681, 10.021, 8.803], [5.946, 0.95, 9.086], [10.439, 5.325, 13.272], [2.294, 6.402, 11.48], [1.487, 4.725, 9.23], [6.353, 4.644, 8.14], [8.553, 8.902, 7.385], [0.701, 4.307, 14.286], [1.719, 0.686, 8.484], [7.631, 1.017, 11.855], [7.728, 6.485, 11.86], [8.922, 0.234, 11.263], [4.821, 0.307, 10.111], [1.564, 10.117, 16.935], [2.967, 1.622, 5.915], [2.766, 3.223, 5.604], [8.082, 9.222, 8.882], [2.188, 3.916, 7.973], [8.001, 7.872, 9.74], [0.74, 2.424, 10.903], [8.873, 7.211, 5.356], [7.969, 4.474, 8.35], [9.904, 9.843, 5.344], [2.728, 4.519, 6.558], [9.388, 4.5, 12.353], [0.227, 0.651, 5.885], [0.451, 7.987, 6.726], [4.494, 1.259, 5.422], [6.994, 3.822, 11.95], [9.0, 10.314, 9.683], [8.319, 4.683, 9.898], [2.803, 8.328, 9.31], [1.592, 1.579, 9.792], [6.273, 8.733, 11.501], [8.563, 2.838, 5.962], [1.681, 2.776, 12.132], [8.208, 5.837, 5.932], [6.496, 2.181, 9.982], [2.876, 1.287, 7.509], [5.277, 2.03, 12.503], [8.455, 3.114, 7.576], [5.592, 3.574, 5.828], [9.669, 6.43, 14.149], [9.53, 8.482, 6.172], [0.432, 0.506, 7.501], [6.58, 5.996, 5.885], [1.726, 0.815, 5.223], [1.972, 7.712, 10.548], [4.114, 5.325, 6.819], [0.811, 6.047, 8.512], [7.326, 1.817, 5.547], [7.741, 8.026, 11.335], [3.854, 9.482, 11.99], [0.217, 3.414, 15.524], [4.919, 9.294, 10.804], [1.43, 6.865, 7.26], [6.596, 2.272, 11.632], [1.761, 5.754, 6.109], [8.099, 4.907, 11.484], [0.404, 3.761, 9.985], [8.563, 4.352, 5.277], [3.367, 6.847, 12.612], [5.712, 1.647, 7.661], [4.384, 8.274, 9.687], [5.797, 2.002, 6.09], [8.767, 9.187, 11.947], [2.737, 7.598, 7.89], [9.898, 2.016, 5.581], [8.271, 3.258, 20.893], [9.745, 10.257, 22.277], [7.166, 10.608, 16.938], [9.746, 3.258, 22.277], [1.907, 8.507, 21.174], [4.1, 2.815, 17.568], [0.54, 5.006, 22.645], [3.02, 6.757, 20.89], [9.732, 8.786, 18.589], [5.741, 6.759, 20.696], [8.599, 1.509, 22.706], [3.348, 5.008, 22.704], [8.269, 6.761, 20.894], [9.042, 9.346, 15.264], [5.761, 3.261, 18.584], [3.038, 8.635, 13.693], [0.54, 8.508, 22.648], [1.296, 3.589, 16.776], [5.74, 10.258, 20.696], [2.979, 8.514, 17.394], [4.005, 8.016, 15.303], [0.097, 7.026, 18.515], [0.494, 3.257, 20.689], [5.788, 1.507, 22.653], [3.022, 3.258, 20.889], [8.6, 8.51, 22.706], [4.494, 3.256, 22.28], [4.537, 4.894, 18.917], [7.158, 1.509, 21.181], [3.347, 1.508, 22.703], [6.887, 8.415, 19.008], [7.108, 3.302, 17.057], [7.159, 5.008, 21.18], [6.336, 6.267, 16.753], [3.125, 4.661, 17.488], [0.365, 10.388, 18.569], [0.491, 10.256, 20.69], [4.251, 10.307, 17.087], [0.492, 6.758, 20.691], [8.601, 5.01, 22.705], [5.44, 6.753, 18.627], [7.156, 8.509, 21.183], [1.91, 5.006, 21.174], [1.571, 1.596, 19.066], [10.265, 7.841, 15.383], [5.897, 10.076, 18.504], [6.996, 5.083, 19.029], [4.491, 10.257, 22.28], [1.729, 8.517, 19.051], [4.449, 8.562, 18.781], [1.709, 4.881, 18.995], [8.123, 5.192, 17.313], [1.908, 1.508, 21.174], [9.745, 6.758, 22.277], [1.211, 7.34, 16.826], [5.789, 5.007, 22.65], [10.333, 1.869, 15.382], [4.492, 6.756, 22.28], [5.744, 3.257, 20.696], [8.429, 1.872, 16.354], [10.103, 1.337, 11.407], [9.646, 4.956, 18.655], [3.347, 8.508, 22.702], [3.742, 4.782, 15.548], [0.54, 1.508, 22.645], [6.548, 1.458, 19.099], [9.216, 6.808, 16.92], [7.604, 1.358, 14.659], [0.336, 3.275, 18.661], [3.019, 10.258, 20.89], [8.268, 10.259, 20.893], [5.788, 8.508, 22.655], [7.1, 9.903, 14.935], [9.666, 1.572, 18.083], [0.936, 6.016, 12.235], [1.216, 8.458, 14.144], [3.689, 6.625, 17.485], [5.081, 6.137, 14.94], [3.206, 0.209, 14.187], [3.333, 1.274, 12.232], [9.267, 3.936, 16.108], [2.912, 1.181, 16.199]]}, "run_times": ["melt and quench of 2 cells with the learned potential PET-MAD, 64 runs (154 atoms): 1,754 to 5,091 s each on 4 vCPUs (AMD EPYC, Intel Xeon).", "r²SCAN relaxation, 128 runs (154 atoms): 95 to 1,143 s each on 16 vCPUs (AMD EPYC, Intel Xeon).", "HSE06 single point, 4 runs (154 atoms): 344 to 1,081 s each on 16 vCPUs (AMD EPYC, Intel Xeon)."]}